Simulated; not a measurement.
{"formula": "MnV2O4", "space_group": "Fd-3m", "property": "the elastic constants, and the bulk, shear and Young's moduli", "method": {"name": "small strains, starting from the crystal as relaxed in optB88-vdW", "program": "VASP 6.6.1", "run_in": "optB88-vdW", "as_run": ["VASP strained the relaxed crystal, in optB88-vdW."], "in_general": "The cell is strained slightly along each independent direction, its atoms are relaxed, and the elastic constants are read from the stresses, in the ground state's own method and magnetic order. The moduli are Hill's means for a dense polycrystal at 0 K. They say how a perfect crystal gives at first, and nothing of when it yields or breaks. Our DFT code, VASP or ABINIT gives the forces and stresses, and our own scripts fit the constants to them. Outside our DFT code they also relax the atoms, and they correct VASP's stress for its cutoff.", "caveats": ["The ground state's runs didn't search the filling of the open d or f shell, so a state of lower energy, perhaps with a gap, may have been missed."]}, "notes": ["VASP strained the relaxed crystal, in optB88-vdW."], "structure": {"origin_choice": 2, "cell": {"a": 8.455}, "sites": [["Mn", "8a", 0.125, 0.125, 0.125], ["V", "16d", 0.5, 0.5, 0.5], ["O", "32e", 0.2612, 0.2612, 0.2612]], "relaxed_in": "optB88-vdW", "starting_structure": "a measured one from the Crystallography Open Database"}, "values": {"bulk_modulus_in_GPa": 176, "shear_modulus_in_GPa": 32, "Young's_modulus_in_GPa": 91}, "notes_on_the_results": {"notes": ["Elastic constants in GPa (atoms relaxed under strains of about 2%): C₁₁ = 204, C₁₂ = 161, C₄₄ = 42.4.", "A polycrystal, by Hill's mean: bulk modulus 176 GPa, shear modulus 32.3 GPa, Young's modulus 91.3 GPa, Poisson's ratio 0.41."]}, "run_times": {"this_calculation": ["The learned potential PET-OMat, finite-difference Hessian to precondition DFT's relaxation, 3 runs (14 atoms): 8 to 9 s each on 4 vCPUs (Intel Xeon), summing to 26 s.", "VASP, optB88-vdW relaxation in a fixed cell for the elastic constants, 3 runs (14 atoms, 10×10×10 k-mesh, spin-polarised): from 8.9 min (3 steps) to 43 min (4 steps) on 16 vCPUs (Intel Xeon), summing to 94 min.", "Together these used 25 vCPU-hours."]}}